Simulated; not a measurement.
{"material": "amorphous Si oxynitride with 85% N", "nominal_atomic_percent": {"N": 49.64, "O": 8.76, "Si": 41.61}, "how_its_cells_were_made": "The learned potential PET-MAD-S 1.6 cooled 6 melts of about 100 atoms (starting temperature 3700 to 4200 K) at 81 to 92 K/ps, with its pressure corrected to DFT's, to 45% of their starting temperature, and then to 300 K in a few ps. VASP, in r²SCAN+rVV10 without spin, then relaxed each glass's atoms and volume at 0 K. Springs kept the hot anions from pairing. So fast a quench leaves more disorder than a real glass has, and the composition may really crystallise or unmix.", "cell": "Number 4 of 6. One cell's values scatter about the glass's.", "atoms_in_the_cell": {"N": 50, "O": 9, "Si": 42}, "structure": {"method": "A learned potential's quench, last relaxed in r²SCAN+rVV10 by our DFT code.", "cubic_cell_side_angstrom": 10.252, "positions_angstrom": {"N": [[9.51, 3.4, 5.31], [5.96, 1.73, 7.33], [5.57, 5.55, 5.76], [0.51, 3.57, 1.77], [2.79, 7.09, 2.93], [7.84, 7.45, 5.17], [7.09, 3.57, 9.0], [0.57, 1.59, 6.84], [0.21, 5.96, 4.18], [7.2, 1.86, 4.81], [4.19, 3.06, 5.43], [6.93, 9.71, 5.87], [0.28, 6.15, 1.38], [9.83, 7.97, 9.72], [3.37, 6.27, 7.54], [0.17, 8.44, 2.68], [0.72, 0.72, 1.49], [0.22, 0.18, 9.13], [8.44, 2.35, 2.81], [5.35, 5.93, 2.86], [0.19, 0.53, 4.24], [4.44, 8.12, 9.21], [5.67, 1.19, 2.6], [2.49, 9.61, 3.0], [8.65, 5.9, 9.31], [3.76, 0.4, 0.66], [1.82, 8.46, 7.99], [5.12, 5.39, 0.3], [9.72, 9.1, 6.71], [4.21, 8.94, 6.54], [7.54, 4.8, 4.12], [2.11, 8.58, 0.45], [3.31, 1.47, 7.55], [4.55, 3.94, 8.1], [8.29, 5.24, 6.66], [3.05, 5.34, 4.83], [1.97, 3.86, 7.11], [3.04, 1.95, 2.76], [1.56, 3.1, 4.45], [5.61, 8.39, 3.87], [6.15, 6.02, 8.32], [8.03, 7.0, 2.6], [8.09, 9.83, 3.02], [2.79, 4.48, 1.82], [4.98, 3.67, 3.19], [1.6, 8.08, 5.18], [0.62, 6.16, 6.84], [8.26, 1.1, 7.64], [6.5, 1.0, 10.08], [1.3, 5.38, 9.52]], "O": [[4.65, 0.56, 5.05], [2.23, 0.33, 5.53], [9.19, 2.36, 0.14], [4.66, 8.16, 1.4], [7.95, 4.53, 1.5], [4.9, 3.03, 0.58], [7.64, 8.19, 7.94], [6.91, 7.67, 0.06], [1.45, 2.41, 9.43]], "Si": [[7.4, 8.28, 3.61], [1.78, 2.28, 7.82], [7.18, 5.51, 2.61], [0.32, 1.47, 10.24], [9.84, 5.15, 5.72], [1.92, 6.56, 4.35], [4.52, 7.46, 2.85], [5.58, 6.89, 9.74], [3.8, 8.98, 0.27], [1.38, 4.87, 0.97], [2.62, 3.83, 5.5], [8.2, 7.59, 9.32], [9.81, 0.41, 7.56], [2.49, 0.62, 1.88], [4.87, 5.46, 7.33], [3.55, 0.27, 6.38], [0.79, 7.94, 6.67], [5.29, 1.32, 0.87], [10.15, 6.31, 9.96], [1.55, 9.65, 4.44], [4.72, 4.87, 4.4], [0.38, 2.05, 5.17], [4.54, 2.07, 3.69], [7.27, 1.12, 3.2], [1.82, 8.28, 2.12], [4.52, 4.54, 1.74], [7.12, 1.1, 6.33], [8.08, 8.58, 6.44], [7.65, 5.04, 8.27], [7.05, 1.8, 8.74], [0.95, 8.92, 9.45], [9.85, 10.12, 2.75], [5.5, 4.02, 9.55], [9.76, 6.81, 2.77], [8.16, 3.2, 4.33], [4.57, 2.59, 7.1], [9.05, 3.25, 1.52], [5.39, 9.28, 5.3], [3.48, 7.96, 7.79], [1.92, 3.24, 2.76], [7.24, 5.83, 5.48], [1.85, 5.41, 7.86]]}}, "density": {"method": "The volume that VASP's r²SCAN+rVV10 gave after the learned potential's quench.", "known_error": "It was 4% from the measured density (root mean square) in 45 oxide glasses and dense films.", "g_per_cm3": 3.12}, "thermal_conductivity": {"method": "Calculated by the harmonic theory of Allen and Feldman, in r²SCAN+rVV10 without spin, by our plane-wave PAW DFT code. That relaxed the cell's atoms again at its volume, to 0.003 eV/Å, and found its force constants by perturbation theory, at 500 eV and Γ. They were interpolated to 4×4×4 wavevectors, with the long-ranged forces of the Born charges. A mode's diffusivity sums its couplings to the others by the heat flux, and we gave that sum's delta function a Gaussian's standard deviation of 1.8 meV, which is four spacings of the lower half of the modes. The modes have Bose–Einstein statistics, and the structure is frozen at every temperature. Anharmonicity, the long free paths of sound waves, any electrons' heat and a film's interfaces are left out.", "known_error": "It usually reads low, and it failed its check on films. For about 55 bulk oxide glasses at room temperature, it gave a median 0.8 of the measured value, and 0.65 to 1.1 for eight in ten. About a quarter of those were measured as diffusivities, which we multiplied by our own heat capacities. For 19 oxide and nitride films the median was 0.8 too, but that range was 0.5 to 1.6, and it predicted the changes between one laboratory's films no better than assuming none. In–Zn and In–Ga–Zn oxides read 0.45 to 0.75, and no oxide of Hf or Zr could be checked. Other temperatures are nearly unchecked, and the cold values can be much lower still, as Si₃N₄'s was at 100 K.", "cautions": ["Some of these results are doubtful; see the notes after them."], "at_300_k_w_per_m_k": 1.52, "along_x_y_and_z_at_300_k_w_per_m_k": [1.57, 1.44, 1.54], "by_temperature_w_per_m_k": {"100 K": 0.527, "150 K": 0.877, "200 K": 1.15, "250 K": 1.36, "300 K": 1.52, "400 K": 1.73, "500 K": 1.86, "600 K": 1.94}, "notes_on_the_results": {"cautions": ["In this cell, halving or doubling the Gaussian changes the value at 100 K by 19%."]}}, "dielectric_response": {"method": "Perturbation theory in r²SCAN+rVV10 by our DFT code, on a shifted 2×2×2 mesh, with the ions' part from the harmonic modes at Γ. One soft mode can dominate that part in a cell.", "known_error": "These weren't themselves checked against measurements. In 356 oxide cells both constants were a median 2% above those of a method in VASP, whose static constant erred by about 25% against measured oxides. That one was 1.6 to 1.8 times too high for five of nine films with much La or Zr, and only 0.4 to 0.6 of the four highest measured constants, those of Nb₂O₅, SrTa₂O₆, LaLuO₃ and a bismuth borate.", "electronic_dielectric_constant": 4.0, "static_dielectric_constant": 9.23, "mean_born_charges_e": {"N": -2.44, "O": -2.05, "Si": 3.34}}, "run_times": ["r²SCAN+rVV10 relaxation, perturbation theory with a field and Allen–Feldman sums in our DFT code (101 atoms): 327 s on 16 vCPUs (AMD EPYC)."]}